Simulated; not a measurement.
{"formula": "Y3Ag2Al7", "space_group": "R-3m", "property": "surface energy and work function", "of": {"face": "(1 0 -1 1)", "terminations": ["Y, with Al at 0.31 Å beneath it as cut", "Ag, with 2 Al at 0.37 Å beneath it as cut"]}, "method": {"name": "r²SCAN on a slab", "program": "dft", "known_error": "In our r²SCAN tests, work functions were 0.2 eV too low on average and up to 0.7 (37 faces of 16 crystals), and five elements' mean surface energies within 21% of measurement; compounds' are untested."}, "notes": ["The surface stress is rough: in our test on one face of a metal, it went from 0.8 to 1.9 N/m with the mesh and the thickness.", "The slab's two sides differ, so its energy and stress are their means, and any pair of numbers is in the order of the terminations.", "The slab is bare and stoichiometric. A learned potential (PET-OMat) chose its cut and starting positions, from which r²SCAN relaxed it, with its middle held. A reconstruction may have been missed, and no other thickness was tried."], "values": {"mean_surface_energy_J_per_m2": 1.34, "work_function_eV": [3.4, 4.31], "mean_tensile_surface_stress_averaged_over_directions_N_per_m": 1.3, "outer_atoms_move_out_from_slab_middle_A": [{"Y": -0.05}, {"Ag": -0.18}]}, "structure": {"cell": {"a": 5.536, "c": 26.249}, "sites": [["Y", "3a", 0, 0, 0], ["Y", "6c", 0, 0, 0.1423], ["Ag", "6c", 0, 0, 0.3356], ["Al", "3b", 0, 0, 0.5], ["Al", "18h", 0.1631, 0.8369, 0.2501]], "relaxed_in": "r²SCAN", "starting_structure": "a calculated one from the Materials Cloud three-dimensional crystals database, as copied in the data set Massive Atomic Diversity", "slab": {"atoms": 36, "thickness_A": 14.1, "surface_cell": {"a": 5.54, "b": 9.32, "gamma": 107.3}}}, "ground_state": {"method": "r²SCAN", "program": "dft", "energy_above_hull_meV_per_atom": 0, "magnetic_order": "none"}, "notes_on_the_results": {"notes": ["The cut breaks 26.4 Y–Al (3.17 to 3.53 Å), 10.2 Al–Al (2.71 to 2.83 Å), 6.1 Y–Ag (3.20 Å), 4.1 Ag–Al (2.68 to 2.73 Å), 2.0 Ag–Ag (3.20 Å) and 2.0 Y–Y (3.44 Å) bonds per nm², for the two new faces together.", "Another cut of this face gives 1.39 J/m²."]}, "run_times": {"this_property": ["The learned potential PET-OMat, first guess at the structure, which DFT may not use (12 atoms): 9 s on 4 vCPUs (AMD EPYC).", "The learned potential PET-OMat, screening and relaxations of candidate slabs, 3 runs (at most 112 atoms): from 41 s (1 face) to 3.5 min (12 faces) on 16 vCPUs, summing to 5.2 min.", "r²SCAN relaxation in a fixed cell, 4 runs (cell with vacuum): from 18 s (24 atoms, 49 k-points, 4 steps) to 93 s (72 atoms, 16 k-points, 5 steps) on 16 vCPUs (AMD EPYC), summing to 3.8 min.", "r²SCAN single point, 8 runs: from 16 s (12 atoms, 800 k-points) to 1.7 min (36 atoms, 60 k-points, cell with vacuum) on 16 vCPUs (AMD EPYC), summing to 6.3 min.", "Together these used 4.1 vCPU-hours.", "These runs were for 4 cuts of its faces together."]}}